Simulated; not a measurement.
{"subject": "GaAs with Sn on 3.7% of the Ga sites (8.1×10²⁰ cm⁻³)", "series": ["Dopants on 3.7% of the Ga sites of GaAs (8.1×10²⁰ cm⁻³)", "Sn on Ga in GaAs"], "host": {"name": "GaAs", "space_group": "F-43m", "conventional_vectors_ang": {"a": [5.668, 0.0, 0.0], "b": [0.0, 5.668, 0.0], "c": [0.0, 0.0, 5.668]}, "about": "Its lattice was relaxed beforehand in our DFT code, with r²SCAN.", "conduction_edge_at": "Γ", "valence_edge_at": "Γ"}, "cell": {"about": "One neutral dopant in a periodic cell with the undoped lattice, so the dopants form an ordered array, all of them substitutional, with no pairs, clusters or compensating defects. It doesn't show whether so much can be dissolved, or how much of it would be active in a real sample. In particular, one neutral dopant can't form a negative DX centre by taking another's electron.", "formula": "Ga26As27Sn", "nearest_dopants_apart_ang": 12.0, "vectors_ang": [[0.0, 8.502, 8.502], [8.502, 0.0, 8.502], [8.502, 8.502, 0.0]]}, "structure": {"method": "r²SCAN in VASP 6.6.1 (our patched build), on a k-mesh of 3×3×3, through Γ, with our own optimiser. PBEsol first relaxed 6 starts with no symmetry in a cell of 64 atoms: the dopant on its site, with its neighbours moved out or in, with a bond broken in either of two ways, and shaken. r²SCAN then relaxed the lowest few there, each with the symmetry that it nearly had, and the best once more with no symmetry and a bond stretched. The lowest, and up to three others that might be lower at this concentration, were then relaxed in this cell. A form with less symmetry is taken only if it's lower by about 0.03 eV. In r²SCAN, a dopant whose valence differs from the replaced atom's began with a moment, and unless one is given lost it, or was lower without it. A hybrid's own relaxation, which wasn't run, might trap a carrier that this leaves free.", "site": "Ga site, beside 4 As", "point_group": "-43m", "keeps_the_site's_symmetry": true, "dopant's_move_ang": 0.0, "bonds_ang": ["As 2.600", "As 2.600", "As 2.600", "As 2.600"], "the_replaced_atom's_bonds_ang": ["As 2.454", "As 2.454", "As 2.454", "As 2.454"], "atoms_near_the_dopant_ang": ["Sn 0.000 0.000 0.000", "As 1.501 -1.501 -1.501", "As -1.501 -1.501 1.501", "As 1.501 1.501 1.501", "As -1.501 1.501 -1.501", "Ga 2.863 2.863 -0.024", "Ga -2.863 -2.863 -0.024", "Ga 2.863 -0.024 2.863", "Ga 0.024 -2.863 2.863", "Ga -2.863 -0.024 -2.863", "Ga 0.024 2.863 -2.863", "Ga -0.024 2.863 2.863", "Ga -2.863 0.024 2.863", "Ga -2.863 2.863 0.024", "Ga -0.024 -2.863 -2.863", "Ga 2.863 0.024 -2.863", "Ga 2.863 -2.863 0.024"]}, "lattice_strain": {"method": "r²SCAN in VASP 6.6.1 (our patched build): the doped cell's stress, less the undoped cell's and corrected for the plane waves' cutoff and the forces left on its atoms, over the host's stiffness. This is the strain that would free the cell, to first order, averaged over the dopant's orientations. It includes the free carriers' own effect. The bands below are at the undoped lattice, and the gap's further change is the undoped host's under this strain, in r²SCAN.", "known_error": "Against measured lattices, for 17 dopants in Si, Ge, diamond, GaAs, GaSb and two oxides, the median error in the strain over the dopants' density was 0.25 Å³, or 9%, with every sign right, which passed our check. In those oxides, Nb's in SrTiO₃ was 1% too large, and Sn's in In₂O₃ 37% too small. It has no layered host. ", "mean_linear_strain_percent": 0.533, "linear_strain_over_the_dopants'_density_ang3": 6.55, "gap's_further_change_eV": -0.128}, "bands": {"method": "Each method is a self-consistent run in VASP 6.6.1 (our patched build) on the structure above, with a Gaussian smearing of 0.08 eV and no spin–orbit coupling. Our own script unfolds its orbitals by projecting them on the host's Bloch states. A doped cell's band edge is where most of the weight of the host's edge state has gone, so the dopant's own states may lie in the gap beyond it. Where the dopant splits degenerate states, an edge or valley is the mean of those that fold onto one k-point of the cell. Changes are from the same cell with no dopant, and an edge's own shift is against the mean potential at the cores of the host's atoms beyond the dopant's neighbours. A share on an atom is that of the weight within all the atoms' spheres. Carriers count as free where over half of their orbital (or 35%, if that gives a whole number of them) lies on the host's few states nearest the edge, or nearly all on its nearest dozen, and the edge itself holds some. Two filled orbitals that share one such state evenly count as one. The plane waves reach 430 eV, with the PAW files As_GW, Ga_d_GW and Sn_d. The undoped host's Fermi surface for that many carriers comes from fine k-meshes of its primitive cell, in the same method, at 0 K, and gives the rigid bands' values. The unfolded band's shift and slope at 4 pairs of k-points then give the values with the dopant, and those with the same carriers in a uniform background in its place. Those points lie away from the array's Bragg planes, on HSE06's surface for the nearest of 0.5, 1, 2 or 3 carriers in the cell. An ordered array also slows an orbital just by mixing in the host's states that it folds nearby, as a random alloy wouldn't. So the slope is divided by that which the same mixture of up to 14 of the nearest would have in the rigid bands. The Fermi level and the edges keep the array's repulsion between those states, except among nearly level ones, whose mean is taken. The optical mass is ne²/ε₀ωp², with ωp unscreened, so a measured plasma edge lies lower by about √ε∞. It has no enhancement by phonons. None of these functionals has the carriers' dynamical screening, which narrows a real doped crystal's gap, and only the hybrid has part of their exchange. The absorption edge is the lowest vertical transition that the carriers don't block, whether or not it's allowed, with no excitons or band tails. The band that holds no carriers is taken to shift as its edge does.", "known_error": "The masses missed our check against measured plasma energies: for 10 pairs of host and dopant, HSE06's median error was 32%, and the meta-GGAs' 19 to 34%. In HSE06, Mo in In₂O₃ got no mass, and counts as a miss. P in Ge was within 1%, Sn in In₂O₃ about 10% too light, C in GaAs 45% too heavy, and Nb in SrTiO₃ 65% too light. Two labs' masses for Al in ZnO themselves differ by a factor of 1.8. The rise of the absorption edge, or of the Fermi level over the valence edge, missed our check: for 10 donors in oxides and GaN, HSE06's was always above the measured one, by a median of 0.24 eV, or 82%, and the meta-GGAs' by 0.23 to 0.29 eV. It had the right order in 39 of the 41 pairs of one lab's samples that differ by over 0.05 eV. The gap's narrowing by carriers missed our check: for Si in β-Ga₂O₃ and Zn in GaAs, HSE06 gave only about 12% of that inferred from measurements, and the meta-GGAs about 5%. In our tests on F in ZnO and Al in Si, a cutoff of 620 eV with finer grids moved the meta-GGAs' change of gap, Fermi level and mass by at most 1%. For Al in 54 atoms of Si, a finer k-mesh moved HSE06's by 3%, 1% and under 1%. The array's shape matters. For 147 dopants in two shapes of cell, scaled to one concentration, r²SCAN's change of gap differed by a median of 0.012 eV (28% of it), and for one in ten by over 0.04 eV, or more than its own size. Between two shapes of cell, for 120 donors and acceptors in r²SCAN, the dopant's effect on the Fermi level differed by a median of 0.006 eV (2% of its depth), and for one in ten by over 0.04 eV (9%). Its effect on the mass differed by under 4% of the mass for nine in ten. ", "HSE06, a screened hybrid": {"k_mesh": "2×2×2, through Γ", "spin": "It was run without spin.", "outcome": "Each dopant gives 1 free electron to the host's conduction band, or 8.1×10²⁰ cm⁻³.", "undoped_gap_eV": 1.318, "gap_change_eV": -0.087, "conduction_edge": {"shift_eV": -0.139, "weight_kept_percent": 91, "on_the_dopant_percent": 6.5, "split_between": [{"shift_eV": -0.139, "weight_percent": 91}, {"shift_eV": 0.265, "weight_percent": 8}]}, "valence_edge": {"shift_eV": -0.052, "weight_kept_percent": 99, "on_the_dopant_percent": 1.1}, "next_valleys": [{"band": "conduction", "at": "L", "from_the_edge_when_undoped_eV": 0.405, "change_eV": 0.007}], "free_electrons": {"with_the_dopant": {"fermi_level_above_the_conduction_edge_eV": 0.783, "fermi_level_above_the_valence_edge_eV": 2.013, "absorption_edge's_rise_eV": 0.735, "optical_mass_in_electron_masses": 0.204, "unscreened_plasma_energy_eV": 2.34}, "undoped_in_a_uniform_background": {"gap_change_eV": -0.04, "fermi_level_above_the_conduction_edge_eV": 0.777, "absorption_edge's_rise_eV": 0.777, "optical_mass_in_electron_masses": 0.201, "unscreened_plasma_energy_eV": 2.36}, "undoped_with_rigid_bands": {"fermi_level_above_the_conduction_edge_eV": 0.765, "absorption_edge's_rise_eV": 0.805, "optical_mass_in_electron_masses": 0.203, "unscreened_plasma_energy_eV": 2.35, "states_at_the_fermi_level_per_eV_cm3": 5.6e+21}}, "band_at_the_fermi_surface": {"slope_over_the_undoped_band's": 0.99, "at_each_pair_of_k_points": [1.0, 0.99, 0.99, 0.99], "with_only_the_seven_nearest_put_down_to_the_array": 0.98, "with_the_array's_own_slowing": 0.87, "weight_kept_percent": 89, "on_the_dopant_percent": 9.4, "mostly_in_its_shell": "s", "on_the_replaced_atom_when_undoped_percent": 2.3}}, "r²SCAN, a meta-GGA": {"k_mesh": "6×6×6, through Γ", "spin": "It was run without spin.", "outcome": "Each dopant gives 1 free electron to the host's conduction band, or 8.1×10²⁰ cm⁻³.", "gap_change_eV": -0.035, "conduction_edge": {"shift_eV": -0.082, "weight_kept_percent": 95, "on_the_dopant_percent": 4.9}, "valence_edge": {"shift_eV": -0.047, "weight_kept_percent": 99, "on_the_dopant_percent": 1.0}, "next_valleys": [{"band": "conduction", "at": "L", "from_the_edge_when_undoped_eV": 0.41, "change_eV": -0.009}], "free_electrons": {"with_the_dopant": {"fermi_level_above_the_conduction_edge_eV": 0.772, "fermi_level_above_the_valence_edge_eV": 1.663, "absorption_edge's_rise_eV": 0.776, "optical_mass_in_electron_masses": 0.207, "unscreened_plasma_energy_eV": 2.33}, "undoped_in_a_uniform_background": {"gap_change_eV": -0.005, "fermi_level_above_the_conduction_edge_eV": 0.776, "absorption_edge's_rise_eV": 0.81, "optical_mass_in_electron_masses": 0.203, "unscreened_plasma_energy_eV": 2.35}, "undoped_with_rigid_bands": {"fermi_level_above_the_conduction_edge_eV": 0.783, "absorption_edge's_rise_eV": 0.822, "optical_mass_in_electron_masses": 0.203, "unscreened_plasma_energy_eV": 2.35, "states_at_the_fermi_level_per_eV_cm3": 3.8e+21}, "rigid_bands'_change_with_spin_orbit_coupling": {"fermi_level's_depth_eV": -0.001, "optical_mass_percent": 0}}, "band_at_the_fermi_surface": {"slope_over_the_undoped_band's": 0.98, "at_each_pair_of_k_points": [0.99, 0.98, 0.98, 0.98], "with_only_the_seven_nearest_put_down_to_the_array": 0.97, "with_the_array's_own_slowing": 0.9, "weight_kept_percent": 91, "on_the_dopant_percent": 8.3, "mostly_in_its_shell": "s", "on_the_replaced_atom_when_undoped_percent": 2.3}}, "TASK, a meta-GGA made for band gaps": {"k_mesh": "6×6×6, through Γ", "spin": "It was run without spin.", "outcome": "Each dopant gives 1 free electron to the host's conduction band, or 8.1×10²⁰ cm⁻³.", "gap_change_eV": -0.094, "conduction_edge": {"shift_eV": -0.13, "weight_kept_percent": 80, "on_the_dopant_percent": 9.6, "split_between": [{"shift_eV": -0.13, "weight_percent": 80}, {"shift_eV": 0.169, "weight_percent": 19}]}, "valence_edge": {"shift_eV": -0.037, "weight_kept_percent": 100, "on_the_dopant_percent": 1.1}, "next_valleys": [{"band": "conduction", "at": "L", "from_the_edge_when_undoped_eV": 0.337, "change_eV": 0.013}], "free_electrons": {"with_the_dopant": {"fermi_level_above_the_conduction_edge_eV": 0.684, "fermi_level_above_the_valence_edge_eV": 2.133, "absorption_edge's_rise_eV": 0.636, "optical_mass_in_electron_masses": 0.227, "unscreened_plasma_energy_eV": 2.22}, "undoped_in_a_uniform_background": {"gap_change_eV": -0.015, "fermi_level_above_the_conduction_edge_eV": 0.686, "absorption_edge's_rise_eV": 0.717, "optical_mass_in_electron_masses": 0.212, "unscreened_plasma_energy_eV": 2.3}, "undoped_with_rigid_bands": {"fermi_level_above_the_conduction_edge_eV": 0.693, "absorption_edge's_rise_eV": 0.739, "optical_mass_in_electron_masses": 0.213, "unscreened_plasma_energy_eV": 2.3, "states_at_the_fermi_level_per_eV_cm3": 3.7e+21}}, "band_at_the_fermi_surface": {"slope_over_the_undoped_band's": 0.94, "at_each_pair_of_k_points": [0.88, 0.94, 0.94, 0.95], "with_only_the_seven_nearest_put_down_to_the_array": 0.92, "with_the_array's_own_slowing": 0.78, "weight_kept_percent": 64, "on_the_dopant_percent": 15.0, "mostly_in_its_shell": "s", "on_the_replaced_atom_when_undoped_percent": 2.3}, "notes": ["The mass with the dopant is rough, and may change much with the cell, since the band keeps only 64% of its weight at the sampled k-points."]}, "LAK, a meta-GGA made for gaps and bonding": {"k_mesh": "6×6×6, through Γ", "spin": "It was run without spin.", "outcome": "Each dopant gives 1 free electron to the host's conduction band, or 8.1×10²⁰ cm⁻³.", "gap_change_eV": -0.057, "conduction_edge": {"shift_eV": -0.101, "weight_kept_percent": 88, "on_the_dopant_percent": 7.5, "split_between": [{"shift_eV": -0.101, "weight_percent": 88}, {"shift_eV": 0.196, "weight_percent": 12}]}, "valence_edge": {"shift_eV": -0.043, "weight_kept_percent": 100, "on_the_dopant_percent": 1.1}, "next_valleys": [{"band": "conduction", "at": "L", "from_the_edge_when_undoped_eV": 0.272, "change_eV": 0.008}], "free_electrons": {"with_the_dopant": {"fermi_level_above_the_conduction_edge_eV": 0.627, "fermi_level_above_the_valence_edge_eV": 1.982, "absorption_edge's_rise_eV": 0.605, "optical_mass_in_electron_masses": 0.22, "unscreened_plasma_energy_eV": 2.26}, "undoped_in_a_uniform_background": {"gap_change_eV": -0.008, "fermi_level_above_the_conduction_edge_eV": 0.617, "absorption_edge's_rise_eV": 0.644, "optical_mass_in_electron_masses": 0.216, "unscreened_plasma_energy_eV": 2.28}, "undoped_with_rigid_bands": {"fermi_level_above_the_conduction_edge_eV": 0.62, "absorption_edge's_rise_eV": 0.655, "optical_mass_in_electron_masses": 0.216, "unscreened_plasma_energy_eV": 2.28, "states_at_the_fermi_level_per_eV_cm3": 5.5e+21}}, "band_at_the_fermi_surface": {"slope_over_the_undoped_band's": 0.98, "at_each_pair_of_k_points": [0.99, 0.98, 0.98, 0.98], "with_only_the_seven_nearest_put_down_to_the_array": 0.97, "with_the_array's_own_slowing": 0.88, "weight_kept_percent": 90, "on_the_dopant_percent": 9.1, "mostly_in_its_shell": "s", "on_the_replaced_atom_when_undoped_percent": 2.3}}, "agreement": "The methods agree on the number of free carriers. At the undoped lattice the gap narrows in HSE06, r²SCAN, TASK and LAK. Against the rigid bands', the optical mass changes by no more than 8% in HSE06, r²SCAN, TASK and LAK."}, "run_times": ["PBEsol relaxation of a doped cell in VASP, 6 runs (64 atoms): 261 to 495 s each on 8 vCPUs (AMD EPYC, Intel Xeon).", "r²SCAN relaxation of a doped cell in VASP, 3 runs (64 atoms): 1,335 to 4,832 s each on 32 vCPUs (AMD EPYC).", "r²SCAN relaxation of a doped cell in VASP (54 atoms): 1,317 s on 16 vCPUs (AMD EPYC).", "r²SCAN bands of the doped cell in VASP (54 atoms): 1,835 s on 32 vCPUs (AMD EPYC).", "r²SCAN stress of the doped cell in VASP (54 atoms): 1,636 s on 32 vCPUs (AMD EPYC).", "r²SCAN stress of the undoped cell in VASP (54 atoms): 2,200 s on 32 vCPUs (AMD EPYC).", "r²SCAN bands of the undoped cell in VASP (54 atoms): 1,350 s on 32 vCPUs (Intel Xeon).", "r²SCAN bands of the undoped cell with carriers in a uniform background in VASP (54 atoms): 1,572 s on 32 vCPUs (AMD EPYC).", "TASK bands of the doped cell in VASP (54 atoms): 1,276 s on 32 vCPUs (AMD EPYC).", "TASK bands of the undoped cell in VASP (54 atoms): 1,395 s on 32 vCPUs (AMD EPYC).", "TASK bands of the undoped cell with carriers in a uniform background in VASP (54 atoms): 851 s on 32 vCPUs (AMD EPYC).", "LAK bands of the doped cell in VASP (54 atoms): 1,210 s on 32 vCPUs (AMD EPYC).", "LAK bands of the undoped cell in VASP (54 atoms): 799 s on 32 vCPUs (Intel Xeon).", "LAK bands of the undoped cell with carriers in a uniform background in VASP (54 atoms): 1,354 s on 32 vCPUs (AMD EPYC).", "HSE06 bands of the doped cell in VASP (54 atoms): 8,145 s on 32 vCPUs (AMD EPYC).", "HSE06 bands of the undoped cell in VASP (54 atoms): 4,885 s on 32 vCPUs (AMD EPYC).", "HSE06 bands of the undoped cell with carriers in a uniform background in VASP (54 atoms): 6,140 s on 32 vCPUs (AMD EPYC)."]}